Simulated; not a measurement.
{"fragment": "NH2", "formula": "H2N", "covered_by": "Me-amd*, 4 in the cell, or 2.5 a nm²", "abbreviations": {"Me-amd": "N,N'-dimethylacetamidinate, C4H9N2"}, "face": "Ir(111)", "about": "Part of a network of reactions for the thermal atomic layer deposition of Ir on itself. The slab was cut from the crystal at rev-vdW-DF2's lattice (a = 3.859 Å), and is 11.1 Å thick, with its lowest 67% of atoms held. In rev-vdW-DF2's tests of this slab with Cl, CO and an adatom, a finer k-mesh than the energies' moved an energy of adsorption by up to 0.02 eV (1.0%), a wider cell (where the site was the same) by 0.05 eV (2.3%), and more held layers by 0.06 eV (2.9%), where the percentages are of those energies' mean size.", "method": "Plane-wave PAW DFT in our DFT code. rev-vdW-DF2 made the structures and vibrations, from starts that learned potentials proposed, and r²SCAN+rVV10, optB88-vdW and RPBE are single points on those structures. optB88-vdW is close kin to rev-vdW-DF2, so their agreement shows little. RPBE has no dispersion, so it binds large fragments too weakly, to the slab and to each other. A star marks what is adsorbed. Energies are electronic, with no zero-point energy unless they say so. PET-MAD ran with D3 dispersion. The slab is Ir150, with its lowest 100 atoms held, in a cell of 1.61 nm² by 30 Å, with a dipole correction. Its k-mesh is 2×2 shifted for structures and 3×3 shifted for energies, which are extrapolated from a Gaussian smearing of 0.2 eV. Each energy had a search for lower electronic states. rev-vdW-DF2's also tested for a magnet, and the other methods have spin only where it found one. In a bond or a structure the slab's atoms are marked (s) and the layer's (l), and z is from the slab's highest atom under the layer alone. Atoms count as bonded within 1.22 times the sum of their covalent radii plus 0.1 Å, and hollows of different stacking aren't told apart. Wavenumbers are with the slab held still, so by the reduced mass the stretch of a bond to one of its atoms is too low, by up to about half where that atom is much the lighter. The layer is held still too, so the stretch of a heavy atom's bond to one of its light atoms can be several times too low. The layer's copies are spectators, and whatever the equation names is added to them. Every structure has that same count, which stay whole on the slab but are arranged anew, and its energy is taken against the layer alone, as its own search arranged it, which needn't be the lowest way. What is added can squeeze the spectators into the rest of a small cell, which can cost more than on a wide face at this coverage. Only a metal atom that is added, bare or in a complex, may bond to spectators, and not if one of its ligands is their like. Any other bond to one counts as another species, and so as another step. Whether such a layer would form, or last at a process's temperature, isn't tested here.", "the_layer_alone_in_rev-vdW-DF2": {"copies_by_their_bonds": {"N to 1 Ir (×2)": 4}}, "known_errors": ["Against 9 binding energies of H, O and small molecules on Ru, Rh and Ir, derived from measurements, the mean absolute error was 0.33 eV (29% of the mean size) in rev-vdW-DF2, 0.49 (43%) in r²SCAN+rVV10, 0.33 (29%) in optB88-vdW and 0.29 (25%) in RPBE. In rev-vdW-DF2, all of them were too strong. RPBE's error is mostly that of NH₃ and two alkanes, which it binds too weakly or not at all. In rev-vdW-DF2, 7 differences between them of over 0.2 eV (0.61 on average) were 25% off, and 100% had the right sign. So rev-vdW-DF2 missed our pass mark (0.2 eV and 25%, with differences under 50% off and 85% right in sign). Trends between faces are barely tested. No measured case had a halogen, a precursor or a large ligand, or was on Mo or a compound.", "That check is of clean faces. Among spectators only two values were checked, water's binding among O on Ru and CO's barrier to burning among O on Rh (with 0.44 of a layer, against the measured 0.5), and the mean absolute error was 0.18 eV (20% of the mean size) in rev-vdW-DF2, 0.33 (37%) in r²SCAN+rVV10, 0.18 (21%) in optB88-vdW and 0.27 (30%) in RPBE. These are too few for a pass.", "A lower arrangement may exist. A fragment that is no step's reactant has seldom had such a start.", "Of 161 random states and tops on covered faces, a search twice as long from another seed found one lower by over 0.1 eV for 29 (18%), by 1.12 eV at most, and only a higher one for 25. It found one for 1 of the 2 that had none.", "In 14 random cases with no spin in the narrower cells, VASP's r²SCAN+rVV10 gave the saddles' heights over their two ends within 0.008 eV of this program's on average (1.0% of their mean size), and 0.04 eV at worst."], "search": "The learned potential PET-MAD relaxed 73 starts, and then 32 changes to the lowest. Some were set aside, as a spectator broke up (16 starts). Another learned potential relaxed the lowest again. DFT relaxed 4 of the proposed structures.", "reaction": "NH3(g) → NH2* + 0.5 H2(g)", "its_energy_eV": {"covered": {"rev-vdW-DF2": -0.17, "r²SCAN+rVV10": -0.23, "optB88-vdW": -0.17, "RPBE": 0.29, "range": "0.52 eV, 242% of their mean size (0.06 eV without RPBE)", "signs": "differ, but only by RPBE's"}, "clean": {"rev-vdW-DF2": -0.5, "r²SCAN+rVV10": -0.61, "optB88-vdW": -0.47, "RPBE": 0.08}}, "rise_from_the_clean_face_eV": {"rev-vdW-DF2": 0.34, "r²SCAN+rVV10": 0.37, "optB88-vdW": 0.3, "RPBE": 0.21, "range": "0.16 eV, 52% of their mean size (0.07 eV without RPBE)", "signs": "agree"}, "in_rev-vdW-DF2": {"bonded": "N to 2 Ir", "bonded_on_the_clean_face": "N to 2 Ir", "bonds_to_the_slab_Å": {"N1–Ir(s)": [2.11, 2.12]}, "own_bonds_Å": {"N1–H2": 1.02, "N1–H3": 1.02}, "bader_charge_e": -0.27, "bader_charges_e": {"N1": -0.98, "H2": 0.35, "H3": 0.35}, "work_function_eV": {"the_layer_alone": 3.1, "with_it": 2.95}, "wavenumbers_cm-1": "220 303 477 687 726 728 1453 3297 3406", "to_the_nearest_spectators_Å": ["H2–H(l) 2.71", "H2–H(l) 2.82", "H3–H(l) 3.01"], "structure_Å": "N1 0.00 0.00 1.59; H2 0.02 0.84 2.18; H3 -0.03 -0.85 2.17; Ir(s) -1.32 0.07 -0.06; Ir(s) 1.32 0.01 -0.06; H(l) 1.22 3.04 3.21; H(l) -1.29 3.12 3.18; H(l) 2.08 -2.99 2.26"}, "notes": ["Some of the clean face's values are from a cell of another width."], "run_times": ["a search for a fragment's layers with the learned potential PET-MAD (270 atoms): 10,262 s on 16 vCPUs (AMD EPYC).", "anneals by molecular dynamics, and relaxations with a learned potential, and not DFT (210 atoms): 48 s on one shared H100.", "relaxations with a learned potential, and not DFT, 2 runs (210 to 213 atoms): 1 to 2 s each on one shared H100.", "rev-vdW-DF2 relaxation of a slab in our DFT code, 8 runs (210 to 213 atoms): 426 to 645 s each on 16 vCPUs (AMD EPYC, Intel Xeon).", "rev-vdW-DF2 single point on a slab in our DFT code, with a search for lower electronic states, 2 runs (210 to 213 atoms): 755 to 1,086 s each on 32 vCPUs (AMD EPYC, Intel Xeon).", "a search for a fragment's poses with the learned potential PET-MAD (153 atoms): 178 s on 16 vCPUs (AMD EPYC).", "a search for a fragment's poses among spectators with the learned potential PET-MAD (213 atoms): 1,016 s on 16 vCPUs (AMD EPYC).", "r²SCAN+rVV10 single point on a slab in our DFT code, with a search for lower electronic states, 2 runs (210 to 213 atoms): 375 to 612 s each on 32 vCPUs (AMD EPYC, Intel Xeon).", "optB88-vdW single point on a slab in our DFT code, with a search for lower electronic states, 2 runs (210 to 213 atoms): 188 to 194 s each on 32 vCPUs (Intel Xeon).", "RPBE single point on a slab in our DFT code, with a search for lower electronic states, 2 runs (210 to 213 atoms): 118 to 217 s each on 32 vCPUs (AMD EPYC, Intel Xeon).", "rev-vdW-DF2 single point on a slab in our DFT code, with a search for lower electronic states (210 atoms): 254 s on 16 vCPUs (Intel Xeon).", "rev-vdW-DF2 force constants of an adsorbate by finite differences in our DFT code (213 atoms): 1,574 s on 16 vCPUs (Intel Xeon)."]}